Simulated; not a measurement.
{"formula": "MgAg2Zn", "space_group": "I-4m2", "property": "electric field gradients and quadrupole couplings", "method": {"name": "r²SCAN", "program": "dft", "known_error": "In our tests on 74 crystals, 83 quadrupole couplings of various elements lay typically 10% from the measured ones, and within 25% four times in five, though small ones can be far off."}, "notes": ["The gradients are for atoms at rest. Vzz is the tensor's principal value of largest size. A coupling is the size of eQVzz/h, for the isotope's tabulated quadrupole moment Q (Stone, IAEA, INDC(NDS)-0833, 2021). A site's number counts its element's sites in the structure's order."], "caution": "Some of these results are doubtful; see the notes after them.", "values": {"sites": {"Mg": {"Vzz_1e21_V_per_m2": 0.52, "asymmetry": 0.0, "isotope": "25Mg", "quadrupole_coupling_size_MHz": 2.5, "highest_NQR_line_MHz": 0.75}, "Ag1": {"Vzz_1e21_V_per_m2": -4.81, "asymmetry": 0.0}, "Ag2": {"Vzz_1e21_V_per_m2": -3.65, "asymmetry": 0.0}, "Zn": {"Vzz_1e21_V_per_m2": -0.33, "asymmetry": 0.0, "Vzz_axis": "along c", "isotope": "67Zn", "quadrupole_coupling_size_MHz": 0.985, "highest_NQR_line_MHz": 0.296}}}, "structure": {"cell": {"a": 3.942, "c": 8.56}, "sites": [["Mg", "2a", 0, 0, 0], ["Ag", "2b", 0, 0, 0.5], ["Ag", "2c", 0, 0.5, 0.25], ["Zn", "2d", 0, 0.5, 0.75]], "relaxed_in": "r²SCAN", "starting_structure": "a calculated one from the Alexandria database"}, "ground_state": {"method": "r²SCAN", "program": "dft", "energy_above_hull_meV_per_atom": 15, "magnetic_order": "none"}, "notes_on_the_results": {"notes": ["At Mg, Ag1 and Ag2, a coarser mesh of k-points may change the gradient by up to a quarter, or by 0.04 × 10²¹ V/m² where it is small.", "The remaining notes are on the crystal's structure and ground state.", "Another structure of this formula, a measured one (COD 1509668) in space group Fm-3m, lies 11 meV per atom below the crystal."]}, "run_times": {"this_property": ["r²SCAN single point with electric field gradients (4 atoms, 16,000 k-points): 25 s on 16 vCPUs (AMD EPYC).", "r²SCAN single point with electric field gradients (4 atoms, 6,615 k-points): 35 s on 4 vCPUs (AMD EPYC).", "Together these used 9.0 vCPU-minutes."]}}